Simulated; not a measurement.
{"formula": "GdCu2O4", "space_group": "I4_1/a", "property": "magnetic ground state among collinear orders", "method": {"name": "r²SCAN", "program": "dft", "known_error": "On compounds whose moments are Gd's in our tests, it told rightly whether a magnet has a net moment or is an antiferromagnet in 74 of 88, and gave a net moment to 14 of the 68 antiferromagnets. Its competing phases and elements may have used one too. Put on one zero, their energies agreed within 0.13 meV per atom in nine of ten, but about one magnetic run in fifty ended in another state."}, "notes": ["The moments are spins alone, and a site's is that within a sphere whose radius is about 0.4 of its atom's shortest bond."], "caution": "Some of these results are doubtful; see the notes after them.", "values": {"magnetic_order": "antiferromagnetic", "kind_of_order_is_decided_in_this_method": false, "net_moment_μB_per_formula_unit": 0.0, "site_moments_μB": {"Gd": [6.89, -6.89], "Cu": [0.57, -0.57, 0.02, -0.02], "O": [0.07, -0.07]}, "list_of_orders_from_another_structure_or_filling": [{"order": "parallel spins", "energy_meV_per_magnetic_atom": 0}, {"order": "spins opposed in none of the Cu–Cu pairs at 2.85 Å, all of the Gd–Gd pairs at 3.72 Å, half of the Cu–Gd pairs at 3.40 Å and half at 3.87 Å", "energy_meV_per_magnetic_atom": 0.1}, {"order": "Cu opposed to Gd (spins opposed in none of the Cu–Cu pairs at 2.85 Å, none of the Gd–Gd pairs at 3.72 Å, all of the Cu–Gd pairs at 3.40 Å and all at 3.87 Å)", "energy_meV_per_magnetic_atom": 2.5}, {"order": "the ground state's order (spins opposed in all of the Cu–Cu pairs at 2.85 Å, all of the Gd–Gd pairs at 3.72 Å, half of the Cu–Gd pairs at 3.40 Å and half at 3.87 Å)", "energy_meV_per_magnetic_atom": 15.2}]}, "structure": {"origin_choice": 2, "cell": {"a": 5.692, "c": 9.613}, "sites": [["Gd", "4a", 0, 0.25, 0.125], ["Cu", "8d", 0, 0, 0.5], ["O", "16f", 0.145, 0.0365, 0.3238]], "relaxed_in": "r²SCAN", "starting_structure": "a calculated one from the Alexandria database"}, "ground_state": {"method": "r²SCAN", "program": "dft", "energy_above_hull_meV_per_atom": 0}, "notes_on_the_results": {"notes": ["By their coarse meshes of k-points, the list's energies can be several meV off.", "The runs in the list of orders had another structure, spin state or filling of the orbitals than the ground state, so their energies don't measure the coupling of its spins.", "The magnetic order is undecided, since the runs disagree on how the lowest states rank. One of them has a net moment of 1.0 μB per formula unit, and the values are for another. Cu spins are opposed in all of the Cu–Cu pairs at 2.85 Å. Gd spins are opposed in all of the Gd–Gd pairs at 3.72 Å. The spins form (110) layers 1.0 Å apart, two up and two down.", "This is the lowest state found from 13 collinear starts. The list's distances and energies, per magnetic atom, are from rougher runs with fewer k-points, on the structure to which parallel spins first relaxed. With the two compared states relaxed and with the full k-points, this state lies 2.0 meV per magnetic atom below parallel spins. The list leaves out further states, from +13.0 up. The atoms that count as magnetic here are all of the Gd and half of the Cu.", "Parallel spins gain 11.5 meV per magnetic atom when they are relaxed from this order's own structure. The comparison of the orders is with that state, on a finer k-mesh than the other final runs', on whose own mesh it lies 2.0 meV per magnetic atom above this one.", "In its magnetic order, a distortion strains the crystal by up to 1.7% and shifts atoms by up to 0.05 Å, which is averaged out in the structure that is given. Before that averaging, half of Cu has 4 O (2 at 1.84 and 2 at 1.86 Å) and half has 4 O (2 at 1.92 and 2 at 1.94 Å); Gd has 8 O at 2.40 to 2.43 Å.", "Without a U, the gap in r²SCAN of a compound with moments on an open d shell can be several times too narrow."]}}